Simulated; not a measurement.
{"formula": "HgS", "space_group": "Fddd", "property": "band gap", "method": {"name": "HSE06, without phonons or spin–orbit coupling, but for the values that name the coupling", "program": "dft", "known_error": "In our tests on 150 semiconductors to which it gave 1 to 4 eV, HSE06 missed the measured gap by 0.3 eV on average, and was up to about 1 eV too narrow in ionic ones."}, "notes": ["The change that spin–orbit coupling makes to the gap is from HSE06 made self-consistent with it."], "caution": "The crystal's structure or ground state is in some doubt; see the notes after the results.", "structure": {"origin_choice": 2, "cell": {"a": 7.833, "b": 11.19, "c": 12.353}, "sites": [["Hg", "16f", 0.125, 0.3351, 0.125], ["S", "16g", 0.125, 0.125, 0.2716]], "relaxed_in": "r²SCAN+rVV10", "starting_structure": "a calculated one from the Alexandria database"}, "values": {"band_gap_eV": 1.25, "gap_type": "direct", "valence_top_at": "Γ", "conduction_bottom_at": "Γ", "least_direct_gap_eV": 1.25, "band_gap_with_spin_orbit_eV": 1.25, "least_direct_gap_with_spin_orbit_eV": 1.25}, "measured": ["Measured on HgS (α (trigonal)): band gap 2.0 eV.", "Measured on HgS (P3221): band gap 2.0 eV.", "Measured on HgS (red HgS, P3121): band gap 2.1 eV.", "Measured on HgS (P3121): band gap 2.1 eV (red form).", "Measured on HgS (α (cinnabar, hexagonal), P3121): band gap 2.0 eV.", "Measured on HgS (hexagonal, P3121): band gap 2.0 eV (300 K)."], "ground_state": {"method": "r²SCAN+rVV10", "program": "dft", "energy_above_hull_meV_per_atom": 206, "band_gap_eV": 0.66, "band_gap_with_spin_orbit_eV": 0.66, "magnetic_order": "none"}, "notes_on_the_results": {"notes": ["The remaining notes are on the crystal's structure and ground state.", "The crystal lies 206 meV per atom above another structure of this formula, a measured one (COD 9012082) in space group P3_221."]}, "run_times": {"this_property": ["HSE06 single point with band energies (8 atoms, 4×4×4 k-mesh, bands at 1 k-point): 15 s on 16 vCPUs (AMD EPYC).", "HSE06 single point (8 atoms, 3×3×3 k-mesh): 7 s on 16 vCPUs (AMD EPYC).", "HSE06+SOC single point (8 atoms, 3×3×3 k-mesh): 40 s on 16 vCPUs (AMD EPYC).", "Together these used 17 vCPU-minutes."]}}